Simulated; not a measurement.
{"formula": "DyCu4Ag", "space_group": "F-43m", "property": "plasma frequency and Fermi velocity", "method": {"name": "r²SCAN", "program": "Our DFT code and BoltzTraP2 26.3.1", "known_error": "In our tests on 28 metals, its plasma frequencies missed the measured ones by 13% in the median and were mostly too high, most of all in the magnets Fe and FeSn, at 1.7 and 2.6 times the measured."}, "notes": ["BoltzTraP2 interpolated the bands from 3654 irreducible k-points. The sums over the Fermi surface are at 300 K, without spin–orbit coupling. The plasma frequency is Drude's, unscreened. All electrons are taken to have one mean free path λ, which isn't calculated. Correlations that make electrons heavier are left out.", "The remaining notes are on the crystal's structure and ground state.", "Dy is calculated as trivalent, with its 4f electrons held in the core, so their moment and levels are left out. Its PAW file is pslibrary's, regenerated with an added f projector that was set by agreement with VASP."], "structure": {"cell": {"a": 7.068}, "sites": [["Dy", "4a", 0, 0, 0], ["Cu", "16e", 0.6239, 0.6239, 0.6239], ["Ag", "4c", 0.25, 0.25, 0.25]], "relaxed_in": "r²SCAN", "starting_structure": "a calculated one from the Materials Project"}, "values": {"plasma_frequency_eV": 3.49, "rms_fermi_velocity_1e5_m_per_s": 3.54, "resistivity_times_mean_free_path_1e-16_ohm_m2": 17.1}, "ground_state": {"method": "r²SCAN", "program": "our DFT code", "energy_above_hull_meV_per_atom": 0, "magnetic_order_without_4f_moments": "none"}, "notes_on_the_results": {"notes": ["On their own k-mesh, these sums have 0.55 states per eV and atom at the Fermi level."]}, "run_times": {"this_property": ["Our DFT code, r²SCAN single point with band energies, 8 runs (6 atoms, 8×8×8 k-mesh): from 13 s (bands at 45 k-points) to 68 s (bands at 320 k-points) on 4 vCPUs, summing to 6.1 min.", "Our DFT code, r²SCAN single point with band energies, 5 runs (6 atoms, 8×8×8 k-mesh): from 13 s (bands at 511 k-points) to 26 s (bands at 1,330 k-points) on 16 vCPUs (AMD EPYC), summing to 1.8 min.", "BoltzTraP2, band interpolation and Boltzmann transport, 5 runs (6 atoms, 3 bands): from 7 s (45 irreducible k-points) to 26 s (1,330 irreducible k-points) on 4 vCPUs (Intel Xeon), summing to 61 s.", "BoltzTraP2, band interpolation and Boltzmann transport (6 atoms, 3 bands, 3,654 irreducible k-points): 2.3 min on 32 vCPUs (AMD EPYC).", "Together these used 2.2 vCPU-hours."]}}